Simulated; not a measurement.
{"step": "Ni(CH2CHCH2)(Cp)* → Ni(CH2CHCH2)* + (Cp)*", "covered_by": "Cl*, 6 in the cell, or 5.2 a nm²", "abbreviations": {"Cp": "cyclopentadienyl, C5H5"}, "face": "NiSi(111)", "about": "Part of a network of reactions for the thermal atomic layer deposition of NiSi on itself. The slab was cut from the crystal at rev-vdW-DF2's lattice (a = 5.156, b = 3.364, c = 5.600 Å), and is 8.2 Å thick, with its lowest 57% of atoms held and Ni and Si outermost. In rev-vdW-DF2 it had the lowest surface energy, by only 1 to 3%, of 39 endings of 9 low-index faces that aren't polar, each in its smallest cell, at chemical potentials midway between those of the film's equilibria with its two neighbouring solids. In rev-vdW-DF2's tests of this slab with Cl, CO and an adatom, a finer k-mesh than the energies' moved an energy of adsorption by up to 0.01 eV (0.8%), a wider cell (where the site was the same) by 0.009 eV (0.7%), and more held layers by 0.03 eV (2.3%), where the percentages are of those energies' mean size.", "method": "Plane-wave PAW DFT in our DFT code. rev-vdW-DF2 made the structures and vibrations, from starts that learned potentials proposed, and r²SCAN+rVV10, optB88-vdW and RPBE are single points on those structures. optB88-vdW is close kin to rev-vdW-DF2, so their agreement shows little. RPBE has no dispersion, so it binds large fragments too weakly, to the slab and to each other. A star marks what is adsorbed. Energies are electronic, with no zero-point energy unless they say so. PET-MAD ran with D3 dispersion. The slab is Ni42Si48, with its lowest 51 atoms held, in a cell of 1.16 nm² by 27.5 Å, with a dipole correction. Its k-mesh is 2×2 shifted for structures and 3×3 shifted for energies, which are extrapolated from a Gaussian smearing of 0.2 eV. Each energy had a search for lower electronic states. rev-vdW-DF2's also tested for a magnet, and the other methods have spin only where it found one. In a bond or a structure the slab's atoms are marked (s) and the layer's (l), and z is from the slab's highest atom under the layer alone. Atoms count as bonded within 1.22 times the sum of their covalent radii plus 0.1 Å, and hollows of different stacking aren't told apart. Wavenumbers are with the slab held still, so by the reduced mass the stretch of a bond to one of its atoms is too low, by up to about half where that atom is much the lighter. The layer is held still too, so the stretch of a heavy atom's bond to one of its light atoms can be several times too low. The layer's copies are spectators, and whatever the equation names is added to them. Every structure has that same count, which stay whole on the slab but are arranged anew, and its energy is taken against the layer alone, as its own search arranged it, which needn't be the lowest way. What is added can squeeze the spectators into the rest of a small cell, which can cost more than on a wide face at this coverage. Only a metal atom that is added, bare or in a complex, may bond to spectators, and not if one of its ligands is their like. Any other bond to one counts as another species, and so as another step. Whether such a layer would form, or last at a process's temperature, isn't tested here. Each reactant and product is at its lowest found, in a cell of its own with the whole layer. But Ni(CH2CHCH2)(Cp)* was sought by landing the free molecule, so a lower form may lie behind a barrier. A path may pass through such a form, and the values still count from the given one.", "the_layer_alone_in_rev-vdW-DF2": {"copies_by_their_bonds": {"Cl to 1 Si": 6}}, "search": "The learned potential PET-MAD began 32 scans, tried tops in 64 further arrangements of the spectators, and refined the lowest. A further search put DFT's top on the clean face among the spectators. DFT tried only the lowest few paths, and a lower one may exist. Moves between sites, of the spectators too, are taken to be faster than the step.", "known_errors": ["Against 15 barriers of small molecules on Ru, Rh, Ir and NiAl, derived from measurements (three are those of functionals that match molecular beams, one of them RPBE), the mean absolute error was 0.41 eV (46% of the mean size) in rev-vdW-DF2, 0.50 (55%) in r²SCAN+rVV10, 0.35 (39%) in optB88-vdW and 0.16 (18%) in RPBE. On average rev-vdW-DF2 put the 7 from the gas 0.56 eV (77%) too low, the 5 splittings on the surface 0.29 eV (31%) too low and the 3 recombinations 0.28 eV (22%) too high. In rev-vdW-DF2, 29 differences between them of over 0.2 eV (0.87 on average) were 58% off, and 86% had the right sign. So rev-vdW-DF2 missed our pass mark (0.2 eV and 25%, with differences under 50% off and 85% right in sign). RPBE met it. Trends between faces are barely tested. No measured case had a halogen, a precursor or a large ligand, or was on Mo or a silicide.", "In all 26 whole reactions that were checked against tabulated enthalpies (of metal halides, carbonyls and RuO₄), all four methods put the way from the gaseous precursor to the film too far uphill, by a mean 1.6 to 1.9 eV a molecule (47% to 57% of the mean size). Their spread doesn't show this error, and how it's shared among the steps is unknown.", "That check is of clean faces. Among spectators only two values were checked, water's binding among O on Ru and CO's barrier to burning among O on Rh (with 0.44 of a layer, against the measured 0.5), and the mean absolute error was 0.18 eV (20% of the mean size) in rev-vdW-DF2, 0.33 (37%) in r²SCAN+rVV10, 0.18 (21%) in optB88-vdW and 0.27 (30%) in RPBE. These are too few for a pass.", "A lower arrangement may exist. A fragment that is no step's reactant has seldom had such a start.", "Of 161 random states and tops on covered faces, a search twice as long from another seed found one lower by over 0.1 eV for 29 (18%), by 1.12 eV at most, and only a higher one for 25. It found one for 1 of the 2 that had none.", "In 14 random cases with no spin in the narrower cells, VASP's r²SCAN+rVV10 gave the saddles' heights over their two ends within 0.008 eV of this program's on average (1.0% of their mean size), and 0.04 eV at worst."], "outcome": "The top is a saddle that was converged on DFT's forces, with a negative curvature along its mode. DFT relaxations from its two sides gave the structures before and after it. Those could stop at 0.05 eV/Å, so either may be a shelf and no true minimum. It's the highest point of a path of several stages, not all of which DFT followed.", "top_above_the_reactants_eV": {"covered": {"rev-vdW-DF2": 0.66, "r²SCAN+rVV10": 0.56, "optB88-vdW": 0.76, "RPBE": 1.87, "range": "1.31 eV, 136% of their mean size (0.20 eV without RPBE)"}, "clean": {"rev-vdW-DF2": 0.38, "r²SCAN+rVV10": 0.4, "optB88-vdW": 0.41, "RPBE": 0.43}}, "top_above_the_free_molecule_eV": {"covered": {"rev-vdW-DF2": -0.03, "r²SCAN+rVV10": -0.17, "optB88-vdW": -0.11, "RPBE": 2.15, "range": "2.32 eV, 377% of their mean size (0.14 eV without RPBE)", "signs": "differ, but only by RPBE's"}, "clean": {"rev-vdW-DF2": -1.54, "r²SCAN+rVV10": -1.75, "optB88-vdW": -1.63, "RPBE": -0.14}}, "rise_of_the_top_from_the_clean_face_eV": {"rev-vdW-DF2": 1.52, "r²SCAN+rVV10": 1.58, "optB88-vdW": 1.52, "RPBE": 2.29, "range": "0.77 eV, 45% of their mean size (0.06 eV without RPBE)", "signs": "agree"}, "entrance": "PET-MAD pressed the molecule through the layer onto the slab and lifted it off in several ways, and DFT relaxed only the highest point of the lowest one or two, with the height of its centre held and springs that keep its bonds from stretching far, which can raise it. A point whose layer then moved by over 0.8 Å is passed over, so the easiest way in may be lower. It lay 2.6 Å from the slab, and at -0.25 eV against the free molecule in rev-vdW-DF2. So no clear barrier over the gas was seen, but the potential may hide one further in. The layer moved by up to 0.3 Å in that relaxation, so a point further in may lie higher.", "rates": {"about": "By transition-state theory, at kT/h over the highest in free energy of the top and the two sides, with no tunnelling, diffusion or count of equivalent paths. Where two fragments meet, a constant is per site, and is to be multiplied by both coverages. The adsorbate's atoms vibrate harmonically on a rigid slab, with imaginary modes and those under 50 cm⁻¹ raised to that, which understates the entropy of what is loosely bound. They leave out the layer's own vibrations and the entropy of its arrangements. The products apart have no energy here, so no rise to them is counted.", "°C": [200, 300, 400], "forward": {"rev-vdW-DF2_zero_point_change_to_the_top_eV": -0.04, "rev-vdW-DF2_prefactor_over_the_top_at_300_°C_per_s": "6.3e+10", "log10_rate_constant_per_s": {"rev-vdW-DF2": [4.3, 5.4, 6.2], "r²SCAN+rVV10": [5.3, 6.2, 6.9], "optB88-vdW": [3.2, 4.5, 5.5], "RPBE": [-8.6, -5.2, -2.9], "range": [13.9, 11.4, 9.8], "range_without_RPBE": [2.1, 1.7, 1.4]}}, "from_the_gas": {"about": "Of an ideal gas that is trapped at every collision, and then either leaves or takes this step, on 15 sites a nm². It assumes a free way to where the path begins, which may be a ready hole in the layer, so the real chance may be orders of magnitude lower.", "collisions_per_site_and_s_at_10_Pa": [6300.0, 5700.0, 5300.0], "log10_chance_per_collision_if_the_way_in_is_free": {"rev-vdW-DF2": [-6.1, -6.0, -5.9], "r²SCAN+rVV10": [-4.6, -4.8, -4.9], "optB88-vdW": [-5.3, -5.3, -5.3], "RPBE": [-29.3, -25.1, -22.2], "range": [24.7, 20.3, 17.3], "range_without_RPBE": [1.5, 1.2, 1.0]}}}, "in_rev-vdW-DF2": {"apart": {"Ni(CH2CHCH2)(Cp)*": "it lies clear of the slab"}, "along_the_path": {"before": {"eV_against_the_top_on_the_structures_mesh": -0.2, "parting_Ni1–C16_Å": 2.05, "bonded": "Ni to 2 Si; C to 1 Si"}, "top": {"eV_against_the_top_on_the_structures_mesh": 0.0, "parting_Ni1–C16_Å": 2.42, "bonded": "Ni to 1 Ni and 3 Si; C to 1 Si (×2)"}, "after": {"eV_against_the_top_on_the_structures_mesh": -0.27, "parting_Ni1–C16_Å": 3.28, "bonded": "Ni to 2 Ni and 3 Si; C to 1 Si"}}, "at_the_top": {"bonds_to_the_slab_Å": {"Ni1–Si(s)": [2.2, 2.24, 2.31], "Ni1–Ni(s)": [2.65], "C2–Si(s)": [2.28], "C16–Si(s)": [2.08]}, "own_bonds_Å": {"Ni1–C2": 2.16, "Ni1–C5": 2.07, "C2–C5": 1.44, "Ni1–C7": 2.14, "C5–C7": 1.39, "C10–C12": 1.45, "C12–C14": 1.36, "C14–C16": 1.48, "C10–C18": 1.36, "C16–C18": 1.5}, "bader_charge_e": -0.68, "bader_charges_e": {"Ni1": -0.06, "C2": -0.33, "C5": -0.08, "C7": -0.13, "C10": -0.04, "C12": -0.04, "C14": -0.04, "C16": -0.54, "C18": -0.07}, "work_function_eV": {"the_layer_alone": 5.55, "with_it": 4.82}, "wavenumbers_cm-1": "30 74 82 119 139 159 169 193 197 200 214 230 293 350 395 458 538 553 665 687 713 756 793 803 872 892 896 903 914 931 954 965 970 996 1017 1067 1097 1115 1171 1236 1262 1352 1362 1409 1443 1494 1539 2788 3004 3032 3042 3080 3109 3121 3142 3144 3168", "to_the_nearest_spectators_Å": ["H17–Cl(l) 2.34", "H3–Cl(l) 2.50", "H19–Cl(l) 2.52"], "structure_Å": "Ni1 0.00 0.00 0.99; C2 1.30 1.27 2.15; H3 2.05 2.06 2.11; H4 1.62 0.45 2.81; C5 -0.07 1.70 2.18; H6 -0.30 2.66 1.70; C7 -1.13 0.89 2.57; H8 -2.15 1.25 2.44; H9 -0.99 0.06 3.26; C10 -0.29 -1.88 4.33; H11 0.02 -1.74 5.36; C12 -1.65 -2.12 3.88; H13 -2.52 -2.16 4.52; C14 -1.65 -2.28 2.53; H15 -2.52 -2.48 1.91; C16 -0.25 -2.17 2.03; H17 0.10 -3.21 1.78; C18 0.55 -1.87 3.25; H19 1.63 -1.81 3.27; Ni(s) 0.26 0.20 -1.64; Si(s) -1.70 0.35 -0.37; Si(s) 0.10 -2.00 -0.02; Si(s) 1.74 1.09 -0.07; Cl(l) -0.17 -5.52 2.01; Cl(l) 1.59 4.52 2.02; Cl(l) 3.46 -2.16 1.57"}}, "notes": ["Ni(CH2CHCH2)(Cp)* is bound differently on the clean face (Ni to 1 Si; C to 1 Si), so the two faces' values are of unlike states.", "On the clean face, the reactants are still whole on both sides of the saddle, so it only changes how they're bound.", "The two faces' tops are bound in unlike ways, so their difference includes a change of path.", "In RPBE the reactant lies above the free molecule at this structure, so barriers and rates from that state mean little there."], "doubts": ["Some of these results are doubtful; see the notes after them."], "notes_on_the_results": {"doubts": ["On a rigid slab the saddle has no imaginary mode, so its lowest one is left out of the rates."]}, "run_times": ["a search for a fragment's layers with the learned potential PET-MAD (106 atoms): 2,197 s on 16 vCPUs (AMD EPYC).", "anneals by molecular dynamics, and relaxations with a learned potential, and not DFT (96 atoms): 116 s on one shared H100.", "relaxations with a learned potential, and not DFT (96 atoms): 2 s on one shared H100.", "rev-vdW-DF2 relaxation of a slab in our DFT code, 5 runs (96 atoms): 45 to 163 s each on 16 vCPUs (AMD EPYC, Intel Xeon).", "rev-vdW-DF2 single point on a slab in our DFT code, with a search for lower electronic states, 4 runs (96 to 115 atoms): 64 to 567 s each on 16 vCPUs (AMD EPYC, Intel Xeon).", "a search for a fragment's poses with the learned potential PET-MAD (109 atoms): 1,691 s on 16 vCPUs (AMD EPYC).", "a search for a step's saddles with the learned potential PET-MAD, 3 runs (109 to 115 atoms): 1,080 to 5,462 s each on 16 vCPUs (AMD EPYC, Intel Xeon).", "a search for a fragment's poses among spectators with the learned potential PET-MAD (115 atoms): 1,823 s on 16 vCPUs (Intel Xeon).", "rev-vdW-DF2 search for a saddle and its ends in our DFT code, with the learned potential PET-MAD choosing the steps (115 atoms): 2,445 s on 16 vCPUs (Intel Xeon).", "r²SCAN+rVV10 single point on a slab in our DFT code, with a search for lower electronic states, 2 runs (96 to 115 atoms): 233 to 523 s each on 16 vCPUs (Intel Xeon).", "optB88-vdW single point on a slab in our DFT code, with a search for lower electronic states, 2 runs (96 to 115 atoms): 155 to 272 s each on 16 vCPUs (Intel Xeon).", "RPBE single point on a slab in our DFT code, with a search for lower electronic states, 2 runs (96 to 115 atoms): 42 to 70 s each on 16 vCPUs (AMD EPYC).", "rev-vdW-DF2 force constants of an adsorbate by finite differences in our DFT code, 4 runs (115 atoms): 756 to 1,606 s each on 16 vCPUs (Intel Xeon)."]}